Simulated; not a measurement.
{"formula": "CuAlTe2", "space_group": "I-42d", "property": "relaxed structure and ground state", "method": {"name": "r²SCAN", "program": "VASP 6.6.1", "in_general": "The crystal is relaxed with density functional theory in VASP, a plane-wave PAW code, using r²SCAN, a meta-GGA functional, with spin. DFT starts from a learned potential's guess (PET-MAD or PET-OMat) where that lies near the starting structure, and from the starting structure too where the guess goes far. A few collinear magnetic orders are tried wherever a moment survives, and the relaxation keeps the starting symmetry unless such an order lowers it. All this is at 0 K, for perfectly ordered crystals, without zero-point energy, spin–orbit coupling, a Hubbard U or long-range dispersion forces. VASP gives the energies, forces and stresses, and our own optimiser moves the atoms and the cell, with the stress corrected for the finite cutoff.", "caveats": ["Spin–orbit coupling, which is left out, may narrow this gap. In our tests on 257 tellurides, pooled over methods from PBE and r²SCAN to hybrids and G₀W₀, it took 0.2 eV off the gap in the median, and up to 0.6."]}, "values": {"volume_Å3_per_atom": 27.36, "density_g_per_cm3": 5.24, "formation_energy_eV_per_atom": -0.426, "cohesive_energy_eV_per_atom": 3.43, "band_gap_eV": 1.66, "least_direct_gap_eV": 1.66, "magnetic_order": "none"}, "structure": {"cell": {"a": 6.043, "c": 11.99}, "sites": [["Cu", "4a", 0, 0, 0], ["Al", "4b", 0, 0, 0.5], ["Te", "8d", 0.2418, 0.25, 0.125]], "relaxed_in": "r²SCAN", "starting_structure": "a calculated one from the Materials Project", "before_relaxation": {"space_group": "I-42d", "cell": {"a": 6.035, "c": 12.012}, "sites": [["Cu", "4a", 0, 0, 0], ["Al", "4b", 0, 0, 0.5], ["Te", "8d", 0.2416, 0.25, 0.125]]}}, "measured": ["Measured at an unlisted temperature: a = 5.976 Å and c = 11.804 Å (Hahn et al., Zeitschrift für anorganische und allgemeine Chemie 271, 153, 1953; COD 1542203). The relaxed volume is 3.9% larger. Only the cell is compared, since that entry's coordinates are uncertain."], "notes_on_the_results": {"notes": ["Relaxed CuAlTe₂: space group I-42d, 8 atoms in the primitive cell, 27.36 Å³ per atom, 5.24 g/cm³", "Neighbours: Cu has 4 Te at 2.58 Å [CuTe₄ tetrahedron]. Al has 4 Te at 2.64 Å [AlTe₄ tetrahedron]. Te has 2 Cu at 2.58 Å and 2 Al at 2.64 Å.", "Formation energy: −0.426 eV per atom, from fcc Cu (space group Fm-3m), fcc Al (space group Fm-3m) and trigonal Te (space group P3_121).", "Magnetism: no moments survive from a start with parallel spins.", "Band gap (r²SCAN): 1.66 eV, direct, at Γ. Spin–orbit coupling, which is left out, may narrow this gap. In our tests on 257 tellurides, pooled over methods from PBE and r²SCAN to hybrids and G₀W₀, it took 0.2 eV off the gap in the median, and up to 0.6."]}, "run_times": {"this_calculation": ["VASP, r²SCAN single point, 2 runs (8 atoms): 91 s (3×3×3 k-mesh, spin-polarised, light settings) and 2.1 min (5×5×5 k-mesh) on 4 vCPUs (AMD EPYC).", "The learned potential PET-OMat, finite-difference Hessian to precondition DFT's relaxation (8 atoms): 13 s on 4 vCPUs (AMD EPYC).", "VASP, r²SCAN relaxation (8 atoms, 3×3×3 k-mesh, 3 steps): 4.1 min on 4 vCPUs (AMD EPYC).", "VASP, r²SCAN single point with band energies (8 atoms, 75 k-points, bands at 76 k-points): 4.7 min on 4 vCPUs (AMD EPYC).", "Together these used 50 vCPU-minutes."]}}